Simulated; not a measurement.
{"formula": "Sr5Se7", "space_group": "P-1", "property": "band gap", "method": {"name": "HSE06, without phonons or spin–orbit coupling, but for the values that name the coupling", "program": "dft", "known_error": "In our tests on 150 semiconductors to which it gave 1 to 4 eV, HSE06 missed the measured gap by 0.3 eV on average, and was up to about 1 eV too narrow in ionic ones."}, "notes": ["HSE06's band edges were sought on its k-mesh, at points where the ground state's bands lie at or near their edges, and where its own levels pointed to a narrower gap. So a place that symmetry doesn't fix is usually taken from those bands, and is only rough.", "Coordinates of k are in the reciprocal axes of the conventional cell."], "values": {"band_gap_eV": 2.49, "gap_type": "indirect", "valence_top_at": "near k = (−0.14, 0.32, 0.29)", "conduction_bottom_at": "zone-boundary point k = (0.5, 0.5, 0.5)", "least_direct_gap_eV": 2.6, "least_direct_gap_at": "zone-boundary point k = (0, 0, 0.5)", "band_gap_with_spin_orbit_eV": 2.47}, "structure": {"cell": {"a": 4.536, "b": 8.583, "c": 10.202, "alpha": 84.48, "beta": 76.47, "gamma": 77.69}, "sites": [["Sr", "1a", 0, 0, 0], ["Sr", "2i", 0.0318, 0.2476, 0.5854], ["Sr", "2i", 0.3081, 0.5711, 0.8193], ["Se", "1h", 0.5, 0.5, 0.5], ["Se", "2i", 0.1223, 0.6612, 0.125], ["Se", "2i", 0.3299, 0.1635, 0.1624], ["Se", "2i", 0.3999, 0.0128, 0.3681]], "relaxed_in": "r²SCAN+rVV10", "starting_structure": "a calculated one from the Alexandria database"}, "ground_state": {"method": "r²SCAN+rVV10", "program": "dft", "energy_above_hull_meV_per_atom": 121, "band_gap_eV": 1.87, "magnetic_order": "none"}, "notes_on_the_results": {"notes": ["The gap with spin–orbit coupling is HSE06's, less the 0.02 eV that the coupling takes from the gap in r²SCAN on this structure."]}, "run_times": {"this_property": ["HSE06 single point with band energies (12 atoms, 36 k-points, bands at 8 k-points): 25 s on 32 vCPUs (AMD EPYC).", "r²SCAN single point (12 atoms, 36 k-points): 17 s on 4 vCPUs (AMD EPYC).", "r²SCAN single point (12 atoms, 126 k-points): 15 s on 16 vCPUs (AMD EPYC).", "r²SCAN single point with band energies, 3 runs (12 atoms, 36 k-points): from 12 s (bands at 45 k-points) to 15 s (bands at 101 k-points) on 16 vCPUs (AMD EPYC), summing to 40 s.", "r²SCAN+SOC single point with band energies (12 atoms, 36 k-points, with a search for the band edges over many further k-points): 21 s on 16 vCPUs (AMD EPYC).", "Together these used 35 vCPU-minutes.", "Of these, the runs added for a study of the band edges with spin–orbit coupling (methods run: r²SCAN, r²SCAN+SOC) used 21 vCPU-minutes.", "A calculation may also rest on runs that weren't added for it."]}}